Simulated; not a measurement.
{"formula": "SrYRh2In4", "space_group": "Amm2", "property": "orbital make-up of the electronic states", "method": {"name": "r²SCAN, with Löwdin's projections of the states", "program": "our DFT code", "known_error": "In our tests on 61 crystals, our DFT code and VASP agreed within 0.05 eV on a centre and 1 point on a share nine times in ten, but another choice of orbitals often changes a share by 10 to 60% of itself, and typically moves a centre by 0.1 eV, or by 0.3 for an early metal's d and 0.7 for a metal's p."}, "notes": ["Our DFT code projects the states on free atoms' orbitals, made orthogonal by Löwdin's method, and our own script averages over energy, so counts and shares are approximate.", "A shell's centre is the mean energy of the middle 80% of its filled states, over all its element's atoms, and its marks are the means around their 10% and 90% points. Its count includes its share of the bonds, so a formally empty shell has one too.", "Energies are from the Fermi level, and states are counted down to −12 eV, or −17 for Y 4d, In 5s and In 5p. A shell may have gaps between its marks, so its centre is a mean and needn't be a level. Weight in a distant band can pull a mark far out, and the centre too.", "Densities of states are of both spins, and are converged to about 5%, except beside narrow peaks and in dips. Those at the Fermi level are averaged over about 0.1 eV, so beside a steep edge they take in its tail.", "The rest of the states lies in shells that aren't named, such as most elements' outer s, or in no orbital, as between the atoms. Most metals' empty p shells aren't projected on, so their neighbours' counts and shares take in part of that weight.", "The empty d shell of Sr is projected on for the shares, and not for the counts.", "The d shells of Sr and Y are wide enough to take in part of the neighbours' states, so their weight in the filled states and at the Fermi level can be too high.", "These states are calculated without spin–orbit coupling, which would split In 5p."], "values": {"filled_shells": {"Y 4d": {"electrons_per_atom": 1.9, "centre_eV": -2.36, "lower_mark_eV": -6.0, "upper_mark_eV": -0.3}, "Rh 4d": {"electrons_per_atom": 8.6, "centre_eV": -2.11, "lower_mark_eV": -3.5, "upper_mark_eV": -1.0}, "In 5s": {"electrons_per_atom": 1.1, "centre_eV": -5.9, "lower_mark_eV": -7.9, "upper_mark_eV": -2.2}, "In 5p": {"electrons_per_atom": 2.2, "centre_eV": -2.7, "lower_mark_eV": -6.3, "upper_mark_eV": -0.5}}, "states_at_the_fermi_level_per_eV_per_atom": 0.49, "mean_states_per_eV_per_atom_in_ranges_from_the_fermi_level": {"−1.5 to 0 eV": 0.63, "−0.3 to 0 eV": 0.51, "0 to 0.3 eV": 0.47, "0 to 1.5 eV": 0.4}, "shares_at_the_fermi_level_percent": {"In 5p": 41, "Rh 4d": 22, "Y 4d": 17, "Sr 4d": 8, "In 5s": 5, "the rest": 7}, "states_at_the_fermi_level_per_eV_per_atom_of_its_element": {"Sr 4d": 0.31, "Y 4d": 0.67, "Rh 4d": 0.44, "In 5s": 0.052, "In 5p": 0.4}}, "structure": {"cell": {"a": 7.888, "b": 4.423, "c": 10.37}, "sites": [["Sr", "2a", 0, 0, 0], ["Y", "2b", 0.5, 0, 0.129], ["Rh", "2a", 0, 0, 0.2789], ["Rh", "2b", 0.5, 0, 0.8506], ["In", "4c", 0.2014, 0, 0.7133], ["In", "4c", 0.3057, 0, 0.4153]], "relaxed_in": "r²SCAN", "starting_structure": "a calculated one from the Open Quantum Materials Database"}, "ground_state": {"method": "r²SCAN", "program": "our DFT code", "energy_above_hull_meV_per_atom": 42, "magnetic_order": "none"}, "notes_on_the_results": {"notes": ["Within 1.5 eV of the Fermi level the density of states, per eV and atom and averaged over about 0.1 eV, is highest (1.06) at the lower end of that range. Within 1.5 eV of the Fermi level it is lowest (0.25) at +1.35 eV."]}, "run_times": {"this_property": ["Our DFT code, r²SCAN single point with density of states, 2 runs (8 atoms, 405 k-points, 2,304-point k-mesh for the density of states): 44 to 47 s each on 16 vCPUs (AMD EPYC).", "Of these, the runs added for the analysis of the shells (methods run: r²SCAN) used 12 vCPU-minutes.", "Of these, the runs added for the analysis of the Fermi level (methods run: r²SCAN) used 13 vCPU-minutes.", "A calculation may also rest on runs that weren't added for it."]}}